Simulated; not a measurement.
{"material": "amorphous SiO₂/largely crystalline HfO₂ with an oxide layer of 75% Li and 25% Ba", "family": "dipole layers between amorphous silica and largely crystalline hafnia", "design": {"dopant": "Li", "codopant": "Ba", "share": 25}, "added_cations_1e14_per_cm2": {"Ba": 1.81, "Li": 5.44}, "method": "Learned potentials made this structure. NEP89 quenched the two films, and PET-MAD relaxed them, and then, with every mass set to 25 u, melted the middle of the stack at 5000 K, held it at 3200 K for 4.5 ps, cooled it to 1400 K in 9 ps and then to 100 K, and relaxed it. r²SCAN at 500 eV (PAW, Γ point, dipole correction) then relaxed it for up to 12 steps, towards 0.12 eV/Å. Atoms tagged 0 stayed where the potentials put them, and those tagged 2 moved as one body. The undoped stacks' and crystalline oxides' values were calculated beforehand in the DFT code, with the same PAW files. A threshold shift is the vacuum step of a blank, which is the same stack with a layer of HfO₂, less this stack's.", "check_against_measurements": "This method missed its check: for six elements, differences between mean shifts were 0.32 V off, where 0.25 was allowed and predicting no change gives 0.44. That supports a large change's direction, and not its size. The other quantities are unchecked. No measured shift was compared for Ba. No measured shift was compared for Li.", "limits": "There is no silicon channel, gate metal or fixed charge, and the layer was put at the interface by hand. The potentials have no explicit long-range electrostatics. PET-MAD's energies favour large dipoles more than r²SCAN's do, so it probably exaggerates differences between layers. The slab's free faces can set its gap. The melt's height is fixed by an assumed volume for each oxide, which the added thickness mostly repeats.", "note": "This is one small glass. Its step scatters from glass to glass by 0.6 to 1.2 V, depending on the layer, so only the mean of many is a prediction. A state's shares are as the DFT code divides it among the atoms, and another division would give other shares.", "zero_of_the_shifts": "The blank only adds HfO₂ to HfO₂, which should shift nothing, yet its vacuum step lies 0.26 ± 0.05 V from that of the stack with no layer, for an unknown cause. So the zero of these shifts is unsure by about that much, and those from the blank were mostly more negative than the measured ones.", "threshold_shift_of_all_cells_V": {"mean": -1.077, "standard_error": 0.077, "cells": 126, "mean_from_the_stack_with_no_layer": -0.805}, "r2SCAN": {"vacuum_step_hafnia_less_silica_eV": -0.298, "slab_gap_eV": 4.425, "highest_filled_state_shares": {"O": 0.95, "Si": 0.0, "Hf": 0.05, "Li": 0.0, "Ba": 0.0}, "lowest_empty_state_shares": {"O": 0.4, "Si": 0.0, "Hf": 0.6, "Li": 0.0, "Ba": 0.0}, "threshold_shift_V": -1.13, "largest_force_left_eV_per_angstrom": 0.105, "dopants": {"Ba": {"effective_coordination_number": 5.9, "oxygen_bond_angstrom": 2.768, "share_of_its_oxygens_on_Si": 0.38, "share_of_its_oxygens_on_Hf": 0.69}, "Li": {"effective_coordination_number": 3.07, "oxygen_bond_angstrom": 1.944, "share_of_its_oxygens_on_Si": 0.56, "share_of_its_oxygens_on_Hf": 0.61}}, "Si_O_Si_bridges": 43, "oxygens_on_one_Si": 10, "O_O_bonds": 0}, "structure_from_the_learned_potentials": {"cell_angstrom": [10.5, 10.5, 28.0], "elements": "O Si Si Si O O O Si O O O Si Si O Si O Si Si Si O Si O O Si O O O Si Si O O O O O Si O O Si O O Si O O O O Si O O Si O O O O Si O Si O O O Si Si O O Si O O O O O O O O O O O O O O O Hf O O O Hf O O O Hf O O Hf O Hf O O O O Hf O O O Hf O O Hf O O Hf Hf Hf O O O Hf O Hf O O O O O Hf Hf Hf Hf O O O Hf Hf O O Hf O O O Hf Hf Hf O Hf O O O O Li Li Ba Ba Li Li Li O Li O O O", "tags": "0011110000011011100100011010011000111010011111001101010011111000110111101221211111121212122121112112222112212112212122121212211112221222112122211111111111111", "positions_angstrom": [[3.377, 3.662, 5.911], [4.443, 4.417, 6.895], [7.242, 6.659, 9.061], [5.538, 2.24, 11.506], [8.223, 6.922, 12.487], [1.429, 6.645, 11.964], [4.053, 10.207, 8.36], [3.452, 9.07, 7.357], [10.32, 10.194, 5.725], [0.429, 7.787, 7.008], [9.6, 4.135, 7.223], [7.502, 1.907, 15.333], [4.935, 10.254, 9.762], [0.727, 4.237, 5.268], [5.745, 3.942, 13.89], [4.56, 8.988, 10.68], [1.03, 8.043, 11.264], [1.226, 7.245, 8.357], [0.24, 4.218, 8.341], [2.952, 4.991, 13.235], [5.361, 7.169, 6.84], [0.87, 9.965, 8.18], [9.397, 2.346, 5.234], [8.756, 8.432, 12.562], [0.66, 1.268, 10.153], [4.699, 8.564, 6.453], [4.694, 1.076, 10.685], [9.644, 3.925, 5.636], [10.428, 0.563, 8.855], [7.814, 9.426, 11.63], [6.518, 10.129, 9.382], [4.219, 6.012, 6.773], [7.773, 5.666, 7.867], [6.551, 6.678, 5.848], [3.729, 8.948, 12.087], [5.152, 3.582, 10.671], [10.34, 3.652, 9.793], [0.819, 9.331, 6.68], [1.874, 0.996, 19.083], [2.749, 7.837, 8.195], [1.814, 3.294, 6.114], [8.143, 7.964, 9.446], [9.314, 4.917, 14.917], [7.094, 1.948, 11.491], [6.28, 5.12, 12.885], [2.999, 6.045, 12.077], [6.019, 4.172, 6.503], [0.948, 5.666, 8.453], [7.865, 9.485, 9.974], [2.506, 3.157, 10.292], [9.992, 1.498, 7.602], [10.211, 8.711, 11.882], [1.41, 1.772, 5.704], [3.801, 4.094, 9.987], [2.364, 9.515, 6.229], [7.235, 5.285, 6.358], [4.13, 9.929, 13.224], [3.445, 5.568, 10.574], [0.655, 7.828, 9.73], [0.99, 2.816, 10.666], [7.597, 5.503, 12.006], [4.112, 3.984, 8.42], [5.928, 7.349, 8.368], [10.37, 1.303, 6.02], [7.168, 5.74, 10.413], [0.761, 3.08, 12.208], [1.483, 3.366, 7.712], [9.105, 10.417, 9.517], [8.699, 8.873, 18.904], [8.689, 4.312, 12.169], [3.815, 7.373, 12.543], [8.346, 4.826, 5.241], [8.298, 1.509, 19.088], [3.34, 5.229, 20.948], [10.339, 10.478, 20.945], [7.188, 0.658, 14.424], [6.839, 7.757, 20.758], [5.112, 6.692, 18.991], [4.989, 4.545, 15.185], [3.146, 7.546, 18.521], [6.304, 9.335, 17.922], [3.528, 9.063, 17.347], [6.869, 1.609, 16.832], [10.34, 3.755, 22.334], [8.701, 9.793, 16.33], [8.588, 2.462, 22.705], [8.567, 6.325, 19.073], [1.589, 1.092, 21.228], [9.866, 1.137, 13.276], [5.088, 7.714, 22.714], [3.34, 3.754, 22.331], [0.99, 3.404, 14.845], [5.091, 1.091, 21.228], [1.186, 9.622, 15.404], [1.476, 6.397, 19.13], [1.863, 3.61, 18.002], [3.338, 2.503, 20.745], [9.776, 3.28, 13.69], [4.783, 3.823, 18.284], [1.593, 4.902, 22.765], [3.339, 10.476, 20.942], [8.589, 6.347, 21.245], [1.589, 2.461, 22.699], [9.123, 2.187, 15.458], [9.97, 0.046, 15.019], [8.59, 10.158, 22.762], [10.34, 5.231, 20.952], [7.924, 10.425, 17.95], [10.338, 9.011, 22.341], [1.89, 10.326, 17.275], [3.439, 6.305, 16.961], [5.089, 2.46, 22.7], [10.332, 2.507, 20.747], [6.94, 7.617, 18.643], [5.09, 4.901, 22.764], [10.289, 7.562, 18.654], [10.33, 7.758, 20.759], [8.587, 7.715, 22.72], [1.305, 8.805, 18.462], [6.838, 2.505, 20.746], [9.788, 4.034, 17.688], [8.589, 1.094, 21.231], [5.212, 5.314, 17.013], [5.092, 6.343, 21.242], [6.841, 3.754, 22.333], [6.902, 6.699, 16.779], [5.155, 1.386, 19.095], [7.094, 3.28, 14.556], [8.661, 5.331, 16.725], [3.34, 9.01, 22.337], [6.841, 5.23, 20.95], [1.591, 10.157, 22.759], [6.618, 2.709, 18.645], [5.088, 10.156, 22.76], [1.587, 7.715, 22.712], [8.591, 4.903, 22.766], [0.56, 2.89, 16.721], [3.305, 2.34, 18.545], [6.84, 9.009, 22.34], [9.88, 6.985, 16.759], [1.59, 6.344, 21.242], [6.84, 10.476, 20.945], [3.337, 7.754, 20.757], [0.21, 0.959, 16.869], [2.135, 9.185, 11.579], [8.295, 3.11, 10.745], [0.474, 0.224, 11.989], [4.957, 10.242, 15.501], [1.577, 6.422, 15.082], [7.802, 0.695, 12.678], [0.283, 4.018, 19.326], [8.509, 8.075, 15.69], [5.009, 2.712, 13.046], [2.35, 3.322, 13.466], [3.132, 1.377, 16.78], [8.993, 8.866, 14.064], [7.063, 4.267, 17.441]]}, "structure_after_r2SCAN": {"cell_angstrom": [10.5, 10.5, 28.0], "elements": "O Si Si Si O O O Si O O O Si Si O Si O Si Si Si O Si O O Si O O O Si Si O O O O O Si O O Si O O Si O O O O Si O O Si O O O O Si O Si O O O Si Si O O Si O O O O O O O O O O O O O O O Hf O O O Hf O O O Hf O O Hf O Hf O O O O Hf O O O Hf O O Hf O O Hf Hf Hf O O O Hf O Hf O O O O O Hf Hf Hf Hf O O O Hf Hf O O Hf O O O Hf Hf Hf O Hf O O O O Li Li Ba Ba Li Li Li O Li O O O", "tags": "0011110000011011100100011010011000111010011111001101010011111000110111101221211111121212122121112112222112212112212122121212211112221222112122211111111111111", "positions_angstrom": [[3.377, 3.662, 5.911], [4.443, 4.417, 6.895], [7.224, 6.636, 9.061], [5.491, 2.181, 11.465], [8.203, 6.808, 12.391], [1.371, 6.6, 11.918], [4.053, 10.207, 8.36], [3.452, 9.07, 7.357], [10.32, 10.194, 5.725], [0.429, 7.787, 7.008], [9.6, 4.135, 7.223], [7.321, 1.73, 15.263], [4.93, 10.213, 9.75], [0.727, 4.237, 5.268], [5.638, 3.843, 13.841], [4.553, 8.937, 10.652], [0.983, 8.009, 11.245], [1.226, 7.245, 8.357], [0.24, 4.218, 8.341], [2.845, 4.929, 13.195], [5.361, 7.169, 6.84], [0.87, 9.965, 8.18], [9.397, 2.346, 5.234], [8.685, 8.329, 12.494], [0.661, 1.252, 10.14], [4.699, 8.564, 6.453], [4.647, 1.033, 10.644], [9.644, 3.925, 5.636], [10.428, 0.563, 8.855], [7.765, 9.344, 11.572], [6.508, 10.093, 9.344], [4.219, 6.012, 6.773], [7.773, 5.666, 7.867], [6.551, 6.678, 5.848], [3.686, 8.9, 12.042], [5.141, 3.538, 10.636], [10.335, 3.636, 9.783], [0.819, 9.331, 6.68], [1.641, 0.656, 18.981], [2.749, 7.837, 8.195], [1.814, 3.294, 6.114], [8.153, 7.929, 9.412], [9.137, 4.734, 14.855], [7.044, 1.873, 11.438], [6.226, 5.035, 12.871], [2.937, 6.003, 12.066], [6.019, 4.172, 6.503], [0.948, 5.666, 8.453], [7.859, 9.45, 9.928], [2.487, 3.141, 10.3], [9.992, 1.498, 7.602], [10.168, 8.654, 11.894], [1.41, 1.772, 5.704], [3.785, 4.074, 9.986], [2.364, 9.515, 6.229], [7.235, 5.285, 6.358], [4.068, 9.897, 13.165], [3.424, 5.545, 10.564], [0.609, 7.826, 9.707], [0.972, 2.795, 10.666], [7.532, 5.397, 11.962], [4.112, 3.984, 8.42], [5.928, 7.349, 8.368], [10.37, 1.303, 6.02], [7.095, 5.688, 10.379], [0.689, 2.975, 12.206], [1.483, 3.366, 7.712], [9.098, 10.398, 9.498], [8.441, 8.605, 18.818], [8.61, 4.197, 12.094], [3.763, 7.33, 12.51], [8.346, 4.826, 5.241], [8.049, 1.234, 19.008], [3.071, 4.914, 20.856], [10.07, 10.163, 20.853], [7.028, 0.51, 14.313], [6.569, 7.442, 20.666], [4.849, 6.396, 18.884], [4.82, 4.387, 15.107], [2.865, 7.246, 18.418], [6.045, 9.066, 17.843], [3.282, 8.75, 17.222], [6.657, 1.386, 16.738], [10.071, 3.44, 22.242], [8.467, 9.611, 16.252], [8.319, 2.147, 22.613], [8.302, 6.047, 18.972], [1.32, 0.777, 21.135], [9.731, 0.991, 13.218], [4.819, 7.399, 22.621], [3.071, 3.439, 22.238], [0.83, 3.248, 14.82], [4.822, 0.776, 21.136], [0.943, 9.34, 15.302], [1.197, 6.105, 19.037], [1.593, 3.301, 18.021], [3.069, 2.188, 20.652], [9.645, 3.121, 13.652], [4.519, 3.522, 18.184], [1.324, 4.587, 22.672], [3.07, 10.161, 20.85], [8.32, 6.032, 21.153], [1.319, 2.146, 22.606], [8.94, 2.008, 15.395], [9.769, -0.142, 14.959], [8.32, 9.843, 22.669], [10.071, 4.916, 20.86], [7.667, 10.158, 17.882], [10.069, 8.696, 22.248], [1.68, 10.047, 17.173], [3.144, 5.999, 16.876], [4.82, 2.145, 22.608], [10.063, 2.192, 20.654], [6.678, 7.354, 18.559], [4.821, 4.586, 22.671], [10.031, 7.285, 18.576], [10.061, 7.443, 20.667], [8.318, 7.4, 22.628], [1.047, 8.501, 18.31], [6.569, 2.19, 20.653], [9.536, 3.82, 17.609], [8.32, 0.78, 21.138], [4.947, 5.068, 16.98], [4.822, 6.028, 21.149], [6.572, 3.439, 22.241], [6.631, 6.446, 16.704], [4.913, 1.087, 19.003], [6.952, 3.141, 14.528], [8.389, 5.096, 16.658], [3.07, 8.695, 22.245], [6.572, 4.915, 20.858], [1.321, 9.842, 22.666], [6.355, 2.442, 18.57], [4.819, 9.842, 22.667], [1.318, 7.4, 22.62], [8.322, 4.588, 22.673], [0.33, 2.686, 16.671], [3.065, 2.033, 18.471], [6.57, 8.694, 22.247], [9.584, 6.767, 16.671], [1.32, 6.029, 21.15], [6.571, 10.162, 20.853], [3.068, 7.44, 20.664], [0.036, 0.737, 16.749], [2.099, 9.142, 11.523], [8.228, 3.026, 10.659], [0.441, 0.185, 11.99], [4.812, 10.023, 15.495], [1.238, 6.329, 15.002], [7.715, 0.592, 12.607], [0.003, 3.732, 19.26], [8.299, 7.876, 15.619], [4.919, 2.637, 12.969], [2.24, 3.26, 13.511], [2.95, 1.083, 16.702], [8.809, 8.707, 14.015], [6.806, 4.027, 17.408]]}, "run_times": ["melt and quench of 2 cells with the learned potential PET-MAD, 64 runs (157 atoms): 1,957 to 4,808 s each on 4 vCPUs (AMD EPYC, Intel Xeon).", "r²SCAN relaxation, 126 runs (157 atoms): 85 to 944 s each on 16 vCPUs (AMD EPYC, Intel Xeon).", "HSE06 single point, 4 runs (157 atoms): 383 to 562 s each on 16 vCPUs (AMD EPYC)."]}